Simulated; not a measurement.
{"film": "amorphous In₂O₃", "defect": "one added H", "series": "Added H atoms in amorphous In₂O₃, from site to site", "method": "Plane-wave PAW DFT in our DFT code, at the one k-point (¼, ¼, ¼) and at the film's own fixed lattice. r²SCAN found the structures, with the middle of a smooth cutoff at 330 eV in the searches and then at 540 eV. HSE06, DD-PBE0 and HISS are single points at those structures, at 510 eV. DD-PBE0 has 1/ε∞ = 0.243 of exact exchange, by the film's calculated ε∞, and HISS is a double range-separated hybrid. An even number of electrons was relaxed without spin, and then tested for a lower magnetic state in r²SCAN, but in the hybrids only at saddles with a narrow gap. \"HSE06, relaxed\" is no single point, but has each structure converged again in HSE06. At each charge DFT relaxed starting structures about the site, and for a full shell that stayed there a learned potential proposed more. The lowest form at the site was taken, which needn't be the lowest in the cell. Where hops were searched, it then settled, step by step, into any lower minimum that it reaches with its electrons kept, either over less than 0.2 eV or, if that minimum is no hop away, by a way no higher than its lowest hop. Values are for the settled form unless they say otherwise. H was searched throughout one sphere, of radius 3.5 Å about an O, so its forms lie at different places. At +1 it's a hydroxyl. At −1 it was searched as H⁻ on metal, and separately as a hydroxyl beside two electrons that metals trap within 4.2 Å of the H, and a level takes the lower of those in each method unless it says otherwise. That second search mostly began by drawing two metals together as the O between them made way. It had no learned potential, hops or settling, so how fast its form arises is unknown, and charge 0 wasn't started from it. A hop moves an O or H by over 1.5 Å to another site, or changes what an H is bonded to. It keeps any trapped electrons at every minimum and saddle on its way, and in r²SCAN has a barrier back of at least 0.15 eV. Its barrier is r²SCAN's highest saddle over the start, with no zero-point energy or correction for images. Where it has several, those within 0.1 eV of that one were tested too, and some lower ones, as where its prefactor is large. Its rate adds the waiting time over any of them that lengthens the wait by a quarter or more in some method. An untested one may still be the slowest. A rate is along that one way, and counts no time in any minimum but the start. A hop's end may fall further. A single hop may be undone, so these aren't the activation energies of diffusion. Climbing-image nudged elastic bands (NEBs) ran towards the likeliest neighbouring minima. A saddle was sought at each hump, and any that converged was relaxed down both sides, until saddles, or NEBs with no hump, joined the two ends, or a few rounds had run. The lowest hops found are given, with each sort of end in turn. Rates are from harmonic transition-state theory with quantum modes and no thermal expansion, times Skodje and Truhlar's tunnelling factor for a parabolic barrier. A prefactor is one saddle's rate divided by exp(−barrier/kT), so it includes the zero-point energy, which the barrier leaves out. Every method's rate has r²SCAN's prefactor, in which any other mode within 15 cm⁻¹ of zero counts as 15. The modes are the whole cell's, at the lower cutoff. Structures and charges are r²SCAN's. In, Ga and Zn count as bonded to O within 2.65, 2.35 and 2.5 Å, and to H within 2.45, 2.2 and 2.25. A bond to O is broken or made if it passes that by 0.15 Å on both sides. Coordinates are in Å from the O, the vacant site, the H or the middle of two H.", "film's_making": "The film is modelled by 7 cubic, periodic and stoichiometric cells of 180 atoms, with no surface and no hydrogen of their own. A learned potential cooled each from a melt, at 30 K/ps from 1,900 to 700 K, at no pressure. Most compositions were cooled more slowly, but those like this one then tend to crystallise. 5 more of this film's cells were dropped for beginning to crystallise. r²SCAN relaxed the cells to zero pressure, though a cube keeps a shear stress of about 1 GPa, and aged them: it put a vacancy (neutral, and +2) or a proton at each O, or a hydride beside each metal atom, relaxed, undid that and relaxed again, and kept any form that was over 0.04 eV lower with no O–O or metal–metal bond. A wider search can still find lower ones. A sputtered or ALD film isn't made so, and its structure may differ.", "known_errors": "At 34 sites r²SCAN's search was repeated with twice the effort and another seed. Of their 50 lowest barriers, 37 stayed within 0.05 eV. The rest moved by a median of 24%, and three several-fold, mostly as the defect began in another form. At the full cutoff and with opposite finite differences, 12 hops' r²SCAN prefactors moved by 0.08 of a decade (root mean square; 20%), but the harmonic approximation itself wasn't tested. Converged again in cells eight times as large, in r²SCAN at the lower cutoff, 61 barriers moved by 0.10 eV (root mean square; 12% of their mean), and most where the defect rearranges the film widely. Nine more had saddles whose filled level lay over r²SCAN's conduction edge or within 0.3 eV of it, and at least four of those ionised. Even with their electrons kept at the defect, the nine fell by 25% on average (17% in HSE06 at those structures), and two by over 75%. At the same structures, 31 r²SCAN barriers differed in VASP by 0.05 eV (root mean square; 6%). Against the RPA at the same structures, 36 barriers of defects with H were on average 12% lower in r²SCAN, and 7 to 8% in HSE06 and DD-PBE0, while HISS's scattered by 12%. For 24 of bare vacancies, the root mean square difference was 5% in HSE06 and DD-PBE0, 10% in r²SCAN and 14% in HISS. ", "lab_check": "We found no measurement of single hops in a film, or of H⁻'s, so only H⁺'s long-range diffusion was tested. For H⁺ in crystalline In₂O₃, HSE06's diffusivity at 450 °C was 6 times the measured one, within our bar of 30 times, but its activation energy was 44% (0.21 eV) too high, which misses our bar of 25%. In amorphous InGaZnO₄, HSE06's diffusivity (a geometric mean of eight cells) was off from four measured ones by a factor of 12 (from the logarithms' root mean square), within the bar of 30, being about 12 times too low at 100 °C and 19 times too high at 400. Its activation energy was 54% (0.44 eV) over the slope through those four, which misses the bar of 25%, and the other methods' were 46 to 68% over. The search was widened after the first comparison, in which HSE06 had a factor of 14 and 61%. The four are from one study, by way of a later paper's figure, of films rich in H whose ratio we took to be 1:1:1, and don't lie on one line: deuterium's slope up to 200 °C is 0.89 eV, and H's from 300 °C is 1.29. In crystalline ZnO, where we set no bar as measured slopes disagree, HSE06's diffusivity at 300 °C was about 85 times two measured ones, which traps may lower. Models of films' anneals and transistors' drift that were built on like calculations have missed their tests against measurements.", "cell": {"atoms": "In72 O108", "side_Å": 13.43, "film's_density_g/cm³": 6.77}, "site": "cell 5, site 125, an O that was chosen at random, apart from its cell's others", "charges": [{"charge": "+1", "start": {"hydrogen_is": "a hydroxyl", "hydrogen": [{"nearest_O_Å": 1.015, "next_O_Å": 1.61, "between_those_O_Å": 2.63, "nearest_O's_metals": "In at 2.14 Å (5 O), In at 2.27 Å (6 O), In at 2.42 Å (6 O)", "Bader_charge_e": 0.62}]}, "search": "27 relaxations at neighbouring places, 45 NEBs and 63 saddles", "hops": [{"hop": "the proton moves to another O", "saddles_on_the_way": 2, "H_moves_Å": [2.07], "film's_change": {"furthest_move": "O by 0.44 Å", "bonds_broken": "1 In–O", "bonds_made": "1 In–O"}, "saddle": {"its_unstable_mode_moves_most": "H", "hydrogen": [{"nearest_O_Å": 1.181, "next_O_Å": 1.29, "between_those_O_Å": 2.38, "nearest_O's_metals": "In at 2.11 Å (6 O), In at 2.16 Å (6 O), In at 2.24 Å (6 O)", "Bader_charge_e": 0.6}], "atoms_within_3.5_Å_of_the_moving_H_xyz": "H 0.00 0.00 0.00; O 1.11 0.19 0.37; O -1.15 0.49 -0.31; In 0.29 2.15 -0.03; O 0.02 -1.56 -1.88; In 0.87 -0.48 2.35; In -0.83 0.37 -2.42; O -0.27 -2.12 1.67; In 0.24 -2.98 -0.17; O 0.76 1.83 -2.27; In 3.23 -0.46 0.07; O -1.08 2.81 1.48; In -3.33 0.33 -0.33; O 2.38 -2.56 -0.07; O -1.04 -0.10 3.34", "imaginary_wavenumber_cm⁻¹": 1066}, "end": {"hydrogen_is": "a hydroxyl", "hydrogen": [{"nearest_O_Å": 0.969, "next_O_Å": 2.46, "between_those_O_Å": 2.9, "nearest_O's_metals": "In at 2.19 Å (6 O), In at 2.33 Å (6 O), In at 2.36 Å (6 O)", "Bader_charge_e": 0.56}]}, "end_over_the_start_eV": {"r²SCAN": -0.08, "HSE06": -0.09, "DD-PBE0": -0.09, "HISS": -0.14, "HSE06, relaxed": -0.05}, "barrier_eV": {"r²SCAN": 0.69, "HSE06": 0.64, "DD-PBE0": 0.65, "HISS": 0.6, "HSE06, relaxed": 0.68}, "barrier's_range_across_methods": {"eV": 0.09, "percent_of_their_mean": 14}, "repeats": [{"method": "r²SCAN in VASP 6.6.1, with its usual PAW potentials (In_d, Ga_d, Zn, O and H), at 600 eV and at the same k-point and structures. Where a filled level lies within 0.5 eV of the conduction edge, the lower of a singlet and a triplet is taken. A charged cell's PBEsol start warns of BRMIX, as it begins from neutral atoms.", "barrier_eV": 0.71}], "zero-point_change_eV": -0.09, "rates": {"100 °C": {"prefactor_THz": 160.0, "log10_of_the_rate_per_second": {"r²SCAN": 4.9, "HSE06": 5.6, "DD-PBE0": 5.4, "HISS": 6.1, "HSE06, relaxed": 5.0}, "range_in_decades": 1.2, "H's_rate_over_D's": 4.6}, "250 °C": {"prefactor_THz": 50.0, "log10_of_the_rate_per_second": {"r²SCAN": 7.0, "HSE06": 7.6, "DD-PBE0": 7.5, "HISS": 7.9, "HSE06, relaxed": 7.2}, "range_in_decades": 0.9, "H's_rate_over_D's": 2.7}, "400 °C": {"prefactor_THz": 30.0, "log10_of_the_rate_per_second": {"r²SCAN": 8.3, "HSE06": 8.7, "DD-PBE0": 8.6, "HISS": 9.0, "HSE06, relaxed": 8.4}, "range_in_decades": 0.7, "H's_rate_over_D's": 2.2}}}, {"hop": "the proton moves to another O", "saddles_on_the_way": 2, "H_moves_Å": [3.0], "film's_change": {"furthest_move": "O by 0.55 Å", "move_over_0.5_Å": "1 O", "bonds_broken": "2 In–O", "bonds_made": "2 In–O"}, "saddle": {"its_unstable_mode_moves_most": "H", "hydrogen": [{"nearest_O_Å": 1.224, "next_O_Å": 1.24, "between_those_O_Å": 2.41, "nearest_O's_metals": "In at 2.13 Å (5 O), In at 2.17 Å (6 O), In at 2.44 Å (6 O)", "Bader_charge_e": 0.6}], "atoms_within_3.5_Å_of_the_moving_H_xyz": "H 0.00 0.00 0.00; O 1.01 0.60 -0.33; O -0.66 -0.94 0.46; In 1.43 -1.14 1.33; In -0.09 -1.91 -1.36; In 0.06 2.46 -0.92; O -1.55 -0.67 -2.40; O 1.62 -2.46 -0.26; O -2.00 2.01 -1.19; O 1.17 -0.94 -2.74; O -0.58 2.90 1.12; In 2.63 0.43 -1.71; O 0.90 -0.18 3.10; In -2.78 -1.46 0.94", "imaginary_wavenumber_cm⁻¹": 1094}, "end": {"hydrogen_is": "a hydroxyl", "hydrogen": [{"nearest_O_Å": 0.971, "next_O_Å": 2.27, "between_those_O_Å": 2.69, "nearest_O's_metals": "In at 2.21 Å (5 O), In at 2.22 Å (6 O), In at 2.37 Å (6 O)", "Bader_charge_e": 0.58}]}, "end_over_the_start_eV": {"r²SCAN": 0.47, "HSE06": 0.49, "DD-PBE0": 0.48, "HISS": 0.49, "HSE06, relaxed": 0.49}, "barrier_eV": {"r²SCAN": 0.99, "HSE06": 1.03, "DD-PBE0": 1.03, "HISS": 1.12, "HSE06, relaxed": 1.04}, "barrier's_range_across_methods": {"eV": 0.14, "percent_of_their_mean": 13}, "zero-point_change_eV": -0.14, "other_saddles_that_slow_it": [{"over_r²SCAN's_highest_eV": {"r²SCAN": -0.04, "HSE06": -0.11, "DD-PBE0": -0.11, "HISS": -0.27}, "imaginary_wavenumber_cm⁻¹": 527, "zero-point_change_eV": -0.04, "prefactor_THz": {"100 °C": 99.0, "250 °C": 98.0, "400 °C": 100.0}}], "rates": {"100 °C": {"prefactor_THz": 3500.0, "log10_of_the_rate_per_second": {"r²SCAN": 1.2, "HSE06": 1.4, "DD-PBE0": 1.3, "HISS": 0.4, "HSE06, relaxed": 1.2}, "range_in_decades": 1.0, "H's_rate_over_D's": 1.7}, "250 °C": {"prefactor_THz": 980.0, "log10_of_the_rate_per_second": {"r²SCAN": 4.8, "HSE06": 4.8, "DD-PBE0": 4.8, "HISS": 4.2, "HSE06, relaxed": 4.7}, "range_in_decades": 0.7, "H's_rate_over_D's": 1.6}, "400 °C": {"prefactor_THz": 540.0, "log10_of_the_rate_per_second": {"r²SCAN": 6.8, "HSE06": 6.8, "DD-PBE0": 6.8, "HISS": 6.3, "HSE06, relaxed": 6.7}, "range_in_decades": 0.5, "H's_rate_over_D's": 1.5}}, "notes": ["Its rates, and H's over D's (in r²SCAN), count the other saddle given too, while the barrier and the prefactor beside them are those of r²SCAN's highest alone. A height over it is from single points at both saddles, as the search left them, with spin tested only at a narrow gap. Relaxed HSE06 takes HSE06's."]}, {"hop": "the proton moves to another O", "saddles_on_the_way": 2, "H_moves_Å": [1.55], "film's_change": {"furthest_move": "O by 0.62 Å", "move_over_0.5_Å": "1 O", "bonds_broken": "1 In–O"}, "saddle": {"its_unstable_mode_moves_most": "H", "hydrogen": [{"nearest_O_Å": 1.129, "next_O_Å": 1.35, "between_those_O_Å": 2.42, "nearest_O's_metals": "In at 2.15 Å (6 O), In at 2.18 Å (6 O), In at 2.19 Å (6 O)", "Bader_charge_e": 0.61}], "atoms_within_3.5_Å_of_the_moving_H_xyz": "H 0.00 0.00 0.00; O 0.17 -0.17 1.10; O -0.35 0.75 -1.07; In -1.13 1.57 0.91; In 2.20 -0.95 0.89; O 2.06 -0.95 -1.25; O -1.26 -2.10 -0.99; In -2.23 -0.21 -1.40; In 1.66 1.03 -2.03; O -2.82 0.30 0.63; In 0.35 -2.03 -2.32; O 1.89 2.41 -0.55; In -0.29 -0.95 3.05; O 1.17 -3.01 0.74", "imaginary_wavenumber_cm⁻¹": 692}, "end": {"hydrogen_is": "a hydroxyl", "hydrogen": [{"nearest_O_Å": 0.979, "next_O_Å": 1.87, "between_those_O_Å": 2.68, "nearest_O's_metals": "In at 2.19 Å (6 O), In at 2.39 Å (6 O), In at 2.40 Å (6 O)", "Bader_charge_e": 0.58}]}, "end_over_the_start_eV": {"r²SCAN": 0.55, "HSE06": 0.55, "DD-PBE0": 0.55, "HISS": 0.53, "HSE06, relaxed": 0.54}, "barrier_eV": {"r²SCAN": 1.02, "HSE06": 1.04, "DD-PBE0": 1.05, "HISS": 1.07, "HSE06, relaxed": 1.02}, "barrier's_range_across_methods": {"eV": 0.06, "percent_of_their_mean": 5}, "zero-point_change_eV": -0.11, "rates": {"100 °C": {"prefactor_THz": 300.0, "log10_of_the_rate_per_second": {"r²SCAN": 0.7, "HSE06": 0.4, "DD-PBE0": 0.3, "HISS": 0.0, "HSE06, relaxed": 0.8}, "range_in_decades": 0.8, "H's_rate_over_D's": 3.2}, "250 °C": {"prefactor_THz": 120.0, "log10_of_the_rate_per_second": {"r²SCAN": 4.2, "HSE06": 4.0, "DD-PBE0": 4.0, "HISS": 3.7, "HSE06, relaxed": 4.3}, "range_in_decades": 0.5, "H's_rate_over_D's": 2.2}, "400 °C": {"prefactor_THz": 77.0, "log10_of_the_rate_per_second": {"r²SCAN": 6.2, "HSE06": 6.1, "DD-PBE0": 6.0, "HISS": 5.8, "HSE06, relaxed": 6.3}, "range_in_decades": 0.4, "H's_rate_over_D's": 1.9}}}], "notes": ["It also shifts to and from a neighbouring place, over less than 0.2 eV and with too low a barrier back to count as a hop."]}, {"charge": "−1", "start": {"hydrogen_is": "H on metal", "hydrogen": [{"nearest_O_Å": 2.509, "its_metals": "In at 1.91 Å (6 O), In at 1.98 Å (5 O)", "Bader_charge_e": -0.46}]}, "search": "22 relaxations at neighbouring places, 9 NEBs and 12 saddles", "ionising": "It can give electrons to the conduction band, as it becomes a hydroxyl. In r²SCAN the lowest such way found has its top 1.03 eV over the start. That is only an upper bound, and has no rate, since the band lies well over its true edge at this k-point.", "hops": [{"hop": "H moves among the metals", "saddles_on_the_way": 1, "H_moves_Å": [2.01], "film's_change": {"furthest_move": "O by 0.81 Å", "move_over_0.5_Å": "3 O and 2 In", "bonds_broken": "4 In–O", "bonds_made": "2 In–O"}, "saddle": {"its_unstable_mode_moves_most": "H", "hydrogen": [{"nearest_O_Å": 2.566, "its_metals": "In at 1.98 Å (5 O)", "Bader_charge_e": -0.49}], "atoms_within_3.5_Å_of_the_moving_H_xyz": "H 0.00 0.00 0.00; In -0.41 -1.72 -0.87; O -1.16 2.29 -0.06; In 1.44 -0.82 2.01; O -1.48 -0.50 -2.13; In -0.90 1.48 -2.02; O 0.92 -2.44 0.57; O 2.71 -0.32 0.43; In -1.39 1.32 2.02; O -0.57 -0.69 2.72; O 1.39 -1.91 -2.21; O -2.23 -2.31 0.48; In 0.64 3.36 0.40", "imaginary_wavenumber_cm⁻¹": 73}, "end": {"hydrogen_is": "H on metal", "hydrogen": [{"nearest_O_Å": 2.576, "its_metals": "In at 1.82 Å (4 O)", "Bader_charge_e": -0.43}]}, "end_over_the_start_eV": {"r²SCAN": 0.39, "HSE06": 0.42, "DD-PBE0": 0.42, "HISS": 0.47, "HSE06, relaxed": 0.44}, "barrier_eV": {"r²SCAN": 0.59, "HSE06": 0.65, "DD-PBE0": 0.65, "HISS": 0.75, "HSE06, relaxed": 0.67}, "barrier's_range_across_methods": {"eV": 0.17, "percent_of_their_mean": 25}, "repeats": [{"method": "r²SCAN in VASP 6.6.1, with its usual PAW potentials (In_d, Ga_d, Zn, O and H), at 600 eV and at the same k-point and structures. Where a filled level lies within 0.5 eV of the conduction edge, the lower of a singlet and a triplet is taken. A charged cell's PBEsol start warns of BRMIX, as it begins from neutral atoms.", "barrier_eV": 0.57}], "zero-point_change_eV": -0.07, "rates": {"100 °C": {"prefactor_THz": 49.0, "log10_of_the_rate_per_second": {"r²SCAN": 5.8, "HSE06": 4.8, "DD-PBE0": 4.9, "HISS": 3.5, "HSE06, relaxed": 4.6}, "range_in_decades": 2.2, "H's_rate_over_D's": 1.4}, "250 °C": {"prefactor_THz": 35.0, "log10_of_the_rate_per_second": {"r²SCAN": 7.9, "HSE06": 7.2, "DD-PBE0": 7.3, "HISS": 6.3, "HSE06, relaxed": 7.1}, "range_in_decades": 1.6, "H's_rate_over_D's": 1.2}, "400 °C": {"prefactor_THz": 30.0, "log10_of_the_rate_per_second": {"r²SCAN": 9.1, "HSE06": 8.6, "DD-PBE0": 8.6, "HISS": 7.8, "HSE06, relaxed": 8.5}, "range_in_decades": 1.2, "H's_rate_over_D's": 1.2}}}]}], "note_on_the_runs": "A run of rough relaxations has up to four, with the time of all and the steps of the longest.", "run_times": ["rough r²SCAN relaxations of a search, in our DFT code, 14 runs (181 atoms): 131 to 664 s each on 8 vCPUs (AMD EPYC).", "rough r²SCAN bands, with their saddles and descents, in our DFT code, 54 runs (181 atoms): 166 to 2,851 s each on 8 vCPUs (AMD EPYC, Intel Xeon).", "r²SCAN saddle search and single point, in our DFT code, 5 runs (181 atoms): 388 to 823 s each on 8 vCPUs (AMD EPYC).", "single points in HSE06, DD-PBE0, HISS, with the search for lower states, in our DFT code, 8 runs (181 atoms): 38 to 52 s each on one H200.", "HSE06 saddle search and single point, in our DFT code, 4 runs (181 atoms): 30 to 42 s each on one H200.", "r²SCAN relaxation and single point, in our DFT code, 4 runs (181 atoms): 320 to 355 s each on 8 vCPUs (AMD EPYC).", "HSE06 relaxation and single point, in our DFT code, 4 runs (181 atoms): 21 to 29 s each on one H200.", "the whole cell's rough r²SCAN force constants, by finite differences, in our DFT code, 6 runs (181 atoms): 238 to 270 s each on one H200.", "the whole cell's rough r²SCAN force constants, by finite differences, in our DFT code (181 atoms): 258 s on one H100.", "single points in r²SCAN, HSE06, DD-PBE0, HISS, with the search for lower states, in our DFT code, 2 runs (181 atoms): 41 to 43 s each on one H100."]}